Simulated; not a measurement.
{"formula": "AlSiP3", "space_group": "Pnma", "property": "point defect", "of": {"defect": "interstitial H"}, "method": {"name": "HSE06 supercell at one k-point, with the atoms held where r²SCAN left them after a search in PBEsol, and corrected for its size", "program": "VASP 6.6.1, with our DFT code for the band gap and the permittivities, and pydefect 0.10.1 for the correction", "known_error": "Hydrogen's levels were 0.09 eV from measured ones on average in eight semiconductors."}, "notes": ["Charges from +1 to −1 were calculated, in a supercell of 80 atoms whose images lie 11.8 Å apart. There, at one mean-value k-point, away from Γ, VASP relaxed 13 defect structures with PBEsol, and then, with r²SCAN, the best at each charge that the defect held. A relaxation stops, often at its first step in the second functional, once it is predicted to gain under 4 meV more in the first or 8 meV in the second, and that gain is counted. One that runs out of steps may have up to 50 meV left. The size correction (after Kumagai and Oba) uses a static permittivity of 15 to 22 by axis.", "Only its likeliest places were calculated, so a lower one may have been missed. Only the nearest neighbours are listed, so longer bonds may be left out."], "structure": {"cell": {"a": 5.886, "b": 9.886, "c": 6.114}, "sites": [["Al", "4a", 0, 0, 0], ["Si", "4c", 0.0001, 0.25, 0.4378], ["P", "4c", 0.1136, 0.25, 0.0878], ["P", "8d", 0.1101, 0.0588, 0.6068]], "relaxed_in": "r²SCAN", "starting_structure": "a measured one from the Crystallography Open Database"}, "values": {"host_band_gap_eV": 0.87, "stable_charges": [1, -1], "transition_levels": [{"charges": "+1/-1", "above_valence_band_eV": 0.72, "below_conduction_band_eV": 0.16}]}, "ground_state": {"method": "r²SCAN", "program": "our DFT code", "energy_above_hull_meV_per_atom": 12, "magnetic_order": "none"}, "notes_on_the_results": {"notes": ["VASP then ran HSE06 on two of the defect's structures and on the perfect cell, with the atoms held. Those are the states that were stable in r²SCAN or might become so, and the hybrid hasn't tested any other charge. The valence-band top is the perfect cell's highest level, moved by r²SCAN's step from its k-point to the true top, and the gap of 0.9 eV is HSE06's by our DFT code.", "As the Fermi level rises through the gap, the defect's charge goes from +1 to −1. (+1/−1) lies 0.72 eV above the valence-band top and 0.16 eV below the conduction-band bottom. It takes more than one electron at once (negative U), and there the charge 0 lies 0.14 eV higher by a hydrogen-like estimate.", "Counting from the valence-band top, the study from r²SCAN's energies, in the same gap, has (+1/−1) at 0.72 eV.", "At a charge of +1, it has 1 P at 1.43 Å. At a charge of −1, it has 1 Si at 1.56 Å.", "The remaining notes are on the crystal's structure and ground state.", "At its size, the gap in r²SCAN is typically 20 to 40% too narrow, by our tests, and can be under half the real one."]}, "run_times": {"this_property": ["Our DFT code, r²SCAN single point (20 atoms, 36 k-points): 7 s on 4 vCPUs (AMD EPYC).", "Our DFT code, HSE06 single point with band energies (20 atoms, 75 k-points, bands at 6 k-points): 4.6 min on 16 vCPUs (AMD EPYC).", "Our DFT code, r²SCAN single point with band energies (20 atoms, 75 k-points, bands at 4 k-points): 11 s on 4 vCPUs (AMD EPYC).", "Our DFT code, r²SCAN DFPT Γ-point phonons, permittivity and Born charges with their ground state (20 atoms, 48 k-points, 280-point k-mesh for the density and further k-points of its own for the field's response): 88 s on 16 vCPUs (AMD EPYC).", "pydefect, finite-size charge corrections, 15 runs: 2 to 3 s each on 4 vCPUs (AMD EPYC), summing to 43 s.", "Its runs, timed or not, include those on the perfect crystal, and the semilocal search for the defect's structures."]}}